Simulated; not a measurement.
{"material": "amorphous SiO₂/largely crystalline HfO₂ with an oxide layer of 75% Al and 25% Sn", "family": "dipole layers between amorphous silica and largely crystalline hafnia", "design": {"dopant": "Sn", "codopant": "Al", "share": 75}, "added_cations_1e14_per_cm2": {"Al": 5.44, "Sn": 1.81}, "method": "Learned potentials made this structure. NEP89 quenched the two films, and PET-MAD relaxed them, and then, with every mass set to 25 u, melted the middle of the stack at 5000 K, held it at 3200 K for 4.5 ps, cooled it to 1400 K in 9 ps and then to 100 K, and relaxed it. r²SCAN at 500 eV (PAW, Γ point, dipole correction) then relaxed it for up to 12 steps, towards 0.12 eV/Å. Atoms tagged 0 stayed where the potentials put them, and those tagged 2 moved as one body. The undoped stacks' and crystalline oxides' values were calculated beforehand in the DFT code, with the same PAW files. A threshold shift is the vacuum step of a blank, which is the same stack with a layer of HfO₂, less this stack's.", "check_against_measurements": "This method missed its check: for six elements, differences between mean shifts were 0.32 V off, where 0.25 was allowed and predicting no change gives 0.44. That supports a large change's direction, and not its size. The other quantities are unchecked. Measured with Al alone, in other stacks: +40 mV for each 10¹⁴/cm² (Suarez-Segovia et al., IEEE Electron Device Letters), and +0.12 V for 0.56 nm of its oxide (Zheng et al., IEEE Transactions on Electron Devices, 2022). No measured shift was compared for Sn.", "limits": "There is no silicon channel, gate metal or fixed charge, and the layer was put at the interface by hand. The potentials have no explicit long-range electrostatics. PET-MAD's energies favour large dipoles more than r²SCAN's do, so it probably exaggerates differences between layers. The slab's free faces can set its gap. The melt's height is fixed by an assumed volume for each oxide, which the added thickness mostly repeats.", "note": "This is one small glass. Its step scatters from glass to glass by 0.6 to 1.2 V, depending on the layer, so only the mean of many is a prediction. A state's shares are as the DFT code divides it among the atoms, and another division would give other shares.", "zero_of_the_shifts": "The blank only adds HfO₂ to HfO₂, which should shift nothing, yet its vacuum step lies 0.26 ± 0.05 V from that of the stack with no layer, for an unknown cause. So the zero of these shifts is unsure by about that much, and those from the blank were mostly more negative than the measured ones. This layer's mean shift is negative from the blank and positive from the stack with no layer, so the calculation doesn't show which way it moves a threshold.", "threshold_shift_of_all_cells_V": {"mean": -0.05, "standard_error": 0.076, "cells": 117, "mean_from_the_stack_with_no_layer": 0.253}, "r2SCAN": {"vacuum_step_hafnia_less_silica_eV": -0.898, "slab_gap_eV": 2.836, "highest_filled_state_shares": {"Si": 0.01, "O": 0.94, "Hf": 0.0, "Al": 0.05, "Sn": 0.0}, "lowest_empty_state_shares": {"Si": 0.03, "O": 0.57, "Hf": 0.01, "Al": 0.02, "Sn": 0.36}, "threshold_shift_V": -0.343, "largest_force_left_eV_per_angstrom": 0.101, "dopants": {"Al": {"effective_coordination_number": 4.28, "oxygen_bond_angstrom": 1.802, "share_of_its_oxygens_on_Si": 0.43, "share_of_its_oxygens_on_Hf": 0.48}, "Sn": {"effective_coordination_number": 4.51, "oxygen_bond_angstrom": 2.014, "share_of_its_oxygens_on_Si": 0.56, "share_of_its_oxygens_on_Hf": 0.11}}, "Si_O_Si_bridges": 41, "oxygens_on_one_Si": 14, "O_O_bonds": 0}, "structure_from_the_learned_potentials": {"cell_angstrom": [10.5, 10.5, 29.0], "elements": "Si Si O O O O Si Si O Si Si Si O O Si O O O O O Si Si Si O Si Si O O Si Si O Si O O O O O Si Si O O O O O O O O O O O Si O Si O O O Si O O O Si O O O O O O O O Si Si O O O O O Hf Hf Hf O O O Hf O O O O O Hf O Hf O Hf O O O O Hf O O Hf O Hf Hf Hf O O Hf Hf O Hf O O O O O Hf O O O O O Hf Hf Hf O Hf O Hf O O O O O O Hf O O O O O Hf O Hf Al O O Al O O Al O O Sn Al O O Al O O O Sn O O Al", "tags": "111011101000100000101010100111110001000011100110010010100101111001100101112111111212122221212121122212221112112222121112212121122211112222221121111111111111111111111", "positions_angstrom": [[4.981, 1.097, 13.861], [8.036, 1.095, 9.34], [2.218, 5.816, 9.783], [2.651, 1.291, 7.39], [4.34, 10.338, 13.011], [10.02, 8.853, 11.263], [4.626, 8.704, 12.624], [8.625, 1.405, 6.28], [8.684, 7.148, 12.678], [2.862, 2.906, 7.32], [1.826, 6.92, 8.673], [10.411, 3.842, 6.231], [8.722, 2.456, 13.062], [6.499, 3.457, 7.554], [7.624, 4.631, 7.598], [4.256, 3.054, 6.399], [7.015, 5.874, 6.774], [8.949, 10.359, 5.858], [6.202, 8.524, 12.614], [7.37, 8.236, 5.732], [9.547, 10.328, 11.759], [3.783, 0.12, 7.427], [2.57, 4.285, 10.124], [3.461, 9.398, 6.396], [9.129, 7.516, 11.101], [7.291, 8.768, 8.938], [8.755, 1.414, 7.924], [7.76, 5.099, 17.006], [7.545, 4.136, 15.673], [7.519, 3.866, 10.369], [8.517, 2.819, 15.927], [3.999, 6.115, 14.325], [2.096, 7.242, 5.527], [6.136, 8.044, 8.048], [7.091, 1.838, 5.794], [7.876, 5.027, 14.388], [9.135, 4.276, 7.143], [0.604, 6.722, 6.014], [6.324, 7.329, 6.585], [3.176, 3.6, 8.779], [5.072, 2.416, 12.91], [0.257, 0.69, 12.354], [7.204, 2.364, 9.863], [7.843, 4.937, 9.161], [9.776, 2.42, 5.649], [7.794, 7.906, 10.249], [1.755, 8.326, 9.5], [1.421, 3.504, 6.814], [3.222, 7.095, 7.85], [9.001, 3.849, 10.996], [3.409, 7.758, 6.372], [8.639, 8.682, 7.979], [4.961, 3.923, 12.247], [4.869, 7.239, 5.863], [3.976, 8.495, 11.136], [10.0, 7.893, 5.749], [8.78, 8.806, 6.331], [2.302, 10.443, 11.02], [7.026, 10.352, 9.186], [6.306, 4.246, 11.361], [10.302, 4.743, 11.207], [4.799, 5.095, 13.321], [10.424, 4.826, 12.846], [5.224, 0.85, 7.203], [3.758, 9.966, 8.888], [10.034, 6.253, 10.622], [1.067, 3.849, 10.689], [0.204, 5.249, 5.394], [0.657, 6.54, 7.632], [2.943, 9.295, 10.129], [5.748, 2.313, 6.682], [9.068, 0.659, 10.48], [4.022, 7.62, 13.671], [1.281, 2.956, 19.934], [7.873, 2.584, 23.601], [7.837, 8.105, 15.133], [8.323, 7.144, 16.726], [2.175, 2.405, 18.235], [2.244, 7.451, 18.674], [9.742, 8.214, 17.683], [3.654, 3.99, 11.27], [2.623, 6.089, 23.594], [9.332, 8.02, 19.672], [10.314, 2.587, 23.544], [7.025, 7.797, 18.065], [7.875, 6.083, 23.596], [2.616, 9.588, 23.598], [10.268, 7.84, 21.587], [9.019, 7.836, 23.173], [1.871, 8.729, 17.214], [6.432, 9.584, 22.073], [8.823, 3.212, 19.153], [9.02, 0.833, 23.176], [9.692, 1.077, 17.81], [7.545, 4.331, 21.784], [6.728, 1.32, 17.593], [8.596, 9.817, 19.666], [3.766, 0.835, 23.174], [5.018, 0.834, 21.589], [7.548, 0.832, 21.788], [5.199, 2.439, 16.932], [5.019, 7.833, 21.587], [3.766, 7.837, 23.171], [3.769, 4.336, 23.175], [8.0, 1.209, 19.082], [4.137, 1.704, 18.577], [1.509, 1.263, 16.64], [1.183, 6.089, 22.068], [1.187, 5.166, 15.808], [2.183, 5.906, 17.324], [6.433, 6.083, 22.072], [7.546, 7.835, 21.786], [5.018, 4.334, 21.591], [10.27, 0.835, 21.588], [0.761, 8.869, 19.659], [10.315, 6.088, 23.541], [10.411, 4.444, 19.414], [5.903, 9.777, 19.927], [2.027, 0.514, 19.075], [2.296, 7.84, 21.779], [2.298, 0.838, 21.782], [4.147, 6.566, 18.556], [6.432, 2.581, 22.074], [5.512, 7.796, 19.367], [1.18, 9.589, 22.068], [8.932, 5.926, 19.284], [4.018, 0.217, 19.844], [10.31, 9.589, 23.543], [1.183, 2.588, 22.07], [2.621, 2.588, 23.599], [3.313, 3.596, 16.981], [6.631, 2.591, 19.989], [1.109, 6.114, 19.883], [2.016, 9.959, 14.221], [5.057, 9.584, 23.541], [9.02, 4.333, 23.171], [5.063, 2.584, 23.547], [5.065, 6.088, 23.547], [7.868, 9.584, 23.606], [2.297, 4.337, 21.784], [3.628, 8.839, 19.381], [7.145, 4.45, 19.129], [10.269, 4.334, 21.585], [0.629, 10.014, 17.965], [7.657, 8.504, 13.476], [2.09, 1.912, 13.524], [6.139, 3.385, 15.468], [10.214, 2.253, 16.468], [0.492, 3.394, 15.167], [10.044, 1.012, 15.054], [4.073, 5.271, 17.296], [2.446, 5.613, 14.41], [10.056, 6.252, 15.375], [0.166, 2.496, 13.438], [1.983, 0.238, 12.676], [6.385, 6.087, 20.036], [8.488, 10.044, 12.999], [9.274, 5.83, 13.827], [4.097, 1.344, 15.263], [0.508, 3.684, 17.558], [6.387, 0.571, 14.489], [8.185, 1.226, 14.476], [4.626, 6.017, 15.802], [5.503, 4.205, 17.978], [2.334, 0.897, 15.097]]}, "structure_after_r2SCAN": {"cell_angstrom": [10.5, 10.5, 29.0], "elements": "Si Si O O O O Si Si O Si Si Si O O Si O O O O O Si Si Si O Si Si O O Si Si O Si O O O O O Si Si O O O O O O O O O O O Si O Si O O O Si O O O Si O O O O O O O O Si Si O O O O O Hf Hf Hf O O O Hf O O O O O Hf O Hf O Hf O O O O Hf O O Hf O Hf Hf Hf O O Hf Hf O Hf O O O O O Hf O O O O O Hf Hf Hf O Hf O Hf O O O O O O Hf O O O O O Hf O Hf Al O O Al O O Al O O Sn Al O O Al O O O Sn O O Al", "tags": "111011101000100000101010100111110001000011100110010010100101111001100101112111111212122221212121122212221112112222121112212121122211112222221121111111111111111111111", "positions_angstrom": [[4.962, 1.217, 13.839], [8.026, 1.108, 9.334], [2.229, 5.827, 9.774], [2.651, 1.291, 7.39], [4.337, 10.463, 12.972], [10.045, 8.934, 11.23], [4.63, 8.829, 12.592], [8.625, 1.405, 6.28], [8.718, 7.275, 12.661], [2.862, 2.906, 7.32], [1.826, 6.92, 8.673], [10.411, 3.842, 6.231], [8.698, 2.562, 13.008], [6.499, 3.457, 7.554], [7.624, 4.631, 7.598], [4.256, 3.054, 6.399], [7.015, 5.874, 6.774], [8.949, 10.359, 5.858], [6.205, 8.643, 12.571], [7.37, 8.236, 5.732], [9.559, 10.406, 11.73], [3.783, 0.12, 7.427], [2.601, 4.306, 10.128], [3.461, 9.398, 6.396], [9.16, 7.592, 11.085], [7.291, 8.768, 8.938], [8.755, 1.414, 7.924], [7.691, 5.32, 16.918], [7.506, 4.354, 15.586], [7.558, 3.875, 10.377], [8.482, 3.046, 15.836], [3.997, 6.257, 14.257], [2.096, 7.242, 5.527], [6.136, 8.044, 8.048], [7.091, 1.838, 5.794], [7.858, 5.212, 14.292], [9.135, 4.276, 7.143], [0.604, 6.722, 6.014], [6.324, 7.329, 6.585], [3.176, 3.6, 8.779], [5.088, 2.537, 12.905], [0.251, 0.79, 12.331], [7.199, 2.378, 9.875], [7.843, 4.937, 9.161], [9.776, 2.42, 5.649], [7.806, 7.931, 10.25], [1.748, 8.33, 9.494], [1.421, 3.504, 6.814], [3.222, 7.095, 7.85], [9.077, 3.855, 10.922], [3.409, 7.758, 6.372], [8.639, 8.682, 7.979], [5.008, 4.035, 12.236], [4.869, 7.239, 5.863], [3.978, 8.562, 11.119], [10.0, 7.893, 5.749], [8.78, 8.806, 6.331], [2.266, 10.466, 11.009], [7.026, 10.352, 9.186], [6.381, 4.309, 11.384], [10.325, 4.812, 11.183], [4.82, 5.25, 13.256], [10.396, 4.935, 12.814], [5.224, 0.85, 7.203], [3.758, 9.966, 8.888], [10.05, 6.32, 10.593], [1.111, 3.895, 10.736], [0.204, 5.249, 5.394], [0.657, 6.54, 7.632], [2.92, 9.321, 10.123], [5.748, 2.313, 6.682], [9.106, 0.712, 10.432], [4.007, 7.768, 13.637], [1.252, 3.304, 19.844], [7.821, 2.943, 23.501], [7.848, 8.288, 15.086], [8.334, 7.364, 16.688], [2.108, 2.682, 18.16], [2.207, 7.772, 18.571], [9.708, 8.524, 17.59], [3.724, 4.055, 11.234], [2.571, 6.448, 23.494], [9.294, 8.335, 19.588], [10.263, 2.946, 23.444], [6.991, 8.089, 17.95], [7.823, 6.442, 23.496], [2.564, 9.947, 23.498], [10.217, 8.199, 21.487], [8.968, 8.195, 23.073], [1.836, 9.059, 17.129], [6.381, 9.943, 21.973], [8.78, 3.535, 19.106], [8.968, 1.192, 23.076], [9.644, 1.4, 17.762], [7.494, 4.69, 21.684], [6.694, 1.647, 17.508], [8.573, 10.137, 19.572], [3.715, 1.194, 23.074], [4.967, 1.193, 21.489], [7.496, 1.191, 21.687], [5.138, 2.724, 16.861], [4.968, 8.192, 21.487], [3.715, 8.196, 23.07], [3.717, 4.695, 23.075], [7.94, 1.531, 19.022], [4.072, 1.981, 18.485], [1.464, 1.513, 16.569], [1.131, 6.448, 21.967], [1.213, 5.318, 15.754], [2.14, 6.197, 17.253], [6.381, 6.442, 21.972], [7.495, 8.194, 21.685], [4.967, 4.694, 21.49], [10.218, 1.194, 21.488], [0.724, 9.172, 19.554], [10.264, 6.447, 23.441], [10.363, 4.769, 19.321], [5.856, 10.124, 19.83], [1.954, 0.819, 19.017], [2.245, 8.199, 21.679], [2.246, 1.198, 21.682], [4.118, 6.88, 18.462], [6.38, 2.94, 21.974], [5.479, 8.133, 19.245], [1.128, 9.948, 21.968], [8.889, 6.254, 19.095], [3.937, 0.53, 19.778], [10.259, 9.948, 23.443], [1.132, 2.947, 21.97], [2.57, 2.947, 23.499], [3.227, 3.882, 16.884], [6.571, 2.924, 19.894], [1.033, 6.46, 19.79], [2.01, 10.108, 14.218], [5.006, 9.943, 23.441], [8.968, 4.692, 23.071], [5.012, 2.943, 23.447], [5.014, 6.447, 23.447], [7.816, 9.944, 23.506], [2.246, 4.696, 21.684], [3.602, 9.163, 19.251], [7.086, 4.774, 19.035], [10.218, 4.693, 21.485], [0.554, 10.303, 17.874], [7.664, 8.628, 13.424], [2.065, 2.036, 13.471], [6.098, 3.608, 15.383], [10.164, 2.503, 16.393], [0.468, 3.563, 15.084], [9.986, 1.172, 15.04], [4.012, 5.557, 17.242], [2.45, 5.741, 14.323], [10.063, 6.393, 15.352], [0.141, 2.61, 13.389], [1.974, 0.344, 12.656], [6.354, 6.431, 19.931], [8.482, 10.156, 12.948], [9.298, 5.975, 13.808], [4.075, 1.508, 15.227], [0.449, 3.955, 17.465], [6.366, 0.684, 14.459], [8.137, 1.395, 14.456], [4.617, 6.206, 15.732], [5.418, 4.482, 17.916], [2.316, 1.056, 15.07]]}, "run_times": ["melt and quench of 2 cells with the learned potential PET-MAD, 64 runs (165 atoms): 2,051 to 6,573 s each on 4 vCPUs (AMD EPYC, Intel Xeon).", "r²SCAN relaxation, 127 runs (165 atoms): 98 to 1,062 s each on 16 vCPUs (AMD EPYC, Intel Xeon).", "HSE06 single point, 3 runs (165 atoms): 389 to 684 s each on 16 vCPUs (AMD EPYC)."]}